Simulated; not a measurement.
{"film": "Ir", "face": "Ir(211)", "precursor": "IrF6", "co_reactants": ["Si2H6"], "about": "A calculated cycle of thermal atomic layer deposition (ALD), in growth on one face of the film itself, so it says nothing of nucleation on another material. Its values are calculated, and use a measurement only where they say so. The precursor and the process may never have been tried, and volatility wasn't calculated. * marks an adsorbed species, (g) a gas and (s) a solid. Formulas show which atoms are joined, and no multiple bonds.", "caveat": "In rev-vdW-DF2's tests of this slab with Cl, CO and an adatom, a finer k-mesh than the energies' moved an energy of adsorption by up to 0.008 eV (0.4%), a wider cell (where the site was the same) by 0.009 eV (0.5%), and more held layers by 0.02 eV (1.2%), where the percentages are of those energies' mean size.", "series": ["Thermal ALD on Ir(211) with Si2H6, in which the metal's precursor changes", "Thermal ALD on Ir(211) from IrF6, in which the co-reactant changes", "Thermal ALD from IrF6 and Si2H6, in which the film or its face changes"], "conditions": "IrF6 at 10 Pa for 2 s, then Si2H6 at 100 Pa for 10 s, each followed by 5 s in vacuum.", "method": {"slab": "The slab was cut from the crystal at rev-vdW-DF2's lattice (a = 3.859 Å), and is 8.5 Å thick, with its lowest 50% of atoms held. It has (111) terraces three atoms wide, between (100) steps.", "dft": "Plane-wave PAW DFT in our DFT code. Each adsorbed fragment and each step was calculated alone on a slab about 11 to 14 Å wide. Learned potentials proposed poses and paths, and rev-vdW-DF2 gave the structures and the adsorbates' harmonic vibrations. r²SCAN+rVV10, optB88-vdW and RPBE are single points on those. optB88-vdW is close kin to rev-vdW-DF2, so their agreement shows little. RPBE has no dispersion, and can leave a molecule unbound on those structures, which acts as a false barrier to its landing, so its kinetics means little for bulky precursors.", "network": "The steps were listed by rule: the loss of each ligand, the scissions of small fragments, chosen transfers of H and of ligands, and the ways to volatile products. A step outside that list may be faster. A metal complex or silane that any of our cycles doses is taken only in the pose in which it lands, even where a step makes it on the face. Some have a form that is lower by 0.2 to about 2 eV, so such a step can be far too slow.", "rates": "Harmonic transition-state theory, on the adsorbates' own modes less a saddle's lowest, with those under 50 cm⁻¹ raised to that, and ideal gases with their full entropy. There's no tunnelling, and equivalent paths count once. Diffusion and a molecule's landing in its adsorbed state are assumed to have no barrier. An atom joins or leaves a solid, with no barrier, as a bare adatom. On a flat face a lone one usually lies well above the solid, so the last ligand may leave more easily at a real step or island. A metal atom can also do so with one of the face's O, as at a kink, and in a further run with one halogen. Either can give etching, which may or may not be real. Where DFT's layers of a compound film's own elements, or of Al or Zn, gather into islands, atoms also pass straight between those and the solids, which can speed etching as well as growth, though a step's values are a lone adatom's. Other atoms first have to leave theirs.", "simulation": "Our own mean-field rate equations, with 15 sites a nm² and nothing fitted to measurements, ran from the clean face for up to 100 cycles. Residues can go on building up for thousands, so even a growth that isn't marked as still changing may later fall, or stop. By-products never return, one with a metal, Si or B but no C or H leaves no faster than its vapour pressure in that functional allows (where it isn't also a reactant, and the calculated solids and 100 Pa of O2 can make it up; RPBE's is often many powers of ten above the others', and can give false etching), and the face keeps its structure. In a cycle, residues stay on top and block the face, and a solid that their chemical potentials favour is only noted. The precursor was also run by itself, on the steps that all its cycles on this face share, and once more with its metal's carbides, nitrides, oxides and phosphides free to grow and one atomic layer of the film within reach. Any carbon of its own can also become graphite, with no barrier, in a third such run, and in no other. In those three its own O, and its N except on a nitride, are crowded as its other fragments are. No other solid has a surface of its own, so the model can miss the growth of an oxide that ends a real window. The cycles ended sooner only where they repeated exactly, or were very slow to integrate. Any others are marked as still changing if their deposit varied by over 5% plus 0.005 atoms a nm² in the last 30, unless they swing. A swing's mean can depend on the time steps. Si or B that nothing takes up stays adsorbed, so its dose limits itself by assumption. Bare foreign adatoms that are under 1e-20 a site name no solid, unless the face also holds islands of them, or bare carbon chains.", "crowding": "A fragment's binding weakens as in DFT's layers of it, or of one with the same two or more atoms other than H, and steeply beyond the densest, which a small cell can make too sharp for a large ligand. Any other, and NH3, is raised by the layer's spreading pressure times its van der Waals footprint, and if it's volatile by at most its binding. Any attraction in DFT's layers is left out, unless single atoms gather into islands. A gas with a calculated vapour pressure counts as volatile above 1e-4 Pa, a sharp switch that can itself start or stop the growth. Only this cycle's own layers lend their curves, so another cycle on this face may crowd the same fragment differently. A molecule that may lie on top of the layer takes almost no room, so one that evaporates slowly can pile up past a layer. A metal complex's saddle is raised as its reactants are, and any other by the mean of its two sides. There are no hydrogen bonds between unlike species, so NH3 and H2O are hindered too much. In 5678 of our rev-vdW-DF2 calculations of a fragment or a saddle in a layer of another, made after this rule was chosen, the mean rise was 0.52 eV, and 0.80 eV by this rule, whose mean error was 0.50 eV (77% of the rises' mean size). 40% of those layers were of O, CO, Cl or F, and 75% on pure metals. A full layer can jam, since a step's products need their whole size in it, which can give a false lack of growth. Growth can be very sensitive to those sizes: making one residue 7% smaller cut one cycle's a hundredfold, and giving fragments that differ only in H their own sizes, in place of one, moved some onsets by over 200 K, in several functionals alike. The model also assumes that H crowds only H, that bare metal atoms crowd only each other, that a co-reactant's own O, N, halogen, Si, B, Al or Zn species crowd only each other (but for O beside a halide or oxide precursor), and that all the rest crowd each other. In DFT's layers those groups do crowd each other. The assumption stands in for a real layer's defects and for reactions on top of it, so the groups' amounts can add up to more than a real face holds. One further run has a single group."}, "checks_against_measurements": ["This model missed our pass mark against published processes (70% of each outcome right, and temperatures within 50 K, better than guessing their median and 75% in order). So did an earlier version, whose cases guided its changes. It ran at its own doses, on flat faces, and is fitted to no case, but wasn't built blind to any. Growth counted, self-limited or not, at any temperature that the paper tried, unless one foreign solid stayed favoured. The figures are rev-vdW-DF2's. Its new cases are too few for a pass. Of 6 processes that grew the metal, it grew it in 3, but all of those are just old cases with one more dose. In 6 that grew an oxide or a nitride, it grew no metal, but nothing else either. For 7 precursors, its temperatures of decomposition were a mean 219 K from the published ones (42% of the absolute temperature; +162 K with its sign), or 120 K (23%; +40 K) if their carbon can become graphite, against 85 K for guessing their median. Many of the published ones are only upper bounds, and one is disputed. On the old cases, which are no test of the changes, it grew the metal in 19 of the 24 that did (RPBE in 4, and rev-vdW-DF2 in 2 if every adsorbate crowds every other), and wrongly in 3 of the 11 that didn't. It was off by 78 K (16%; +58 K) in 18 lowest reported temperatures of growth, against 47 K for guessing, and by 267 K (50%; +255 K) in 8 of decomposition, or 126 K (24%; +37 K) with graphite, against 86 K. Temperatures outside 50 to 650 °C count as those ends, and without graphite 9 of the 15 precursors didn't decompose below 650 °C. Most of the processes that grew the metal burn the ligands of Ru, Rh or Ir, and none confirms the model's growth from a chloride, or of a silicide or an aluminide.", "Against the tabulated enthalpies of 26 whole reactions of 12 precursors (halides, carbonyls and RuO₄), for each molecule of precursor, the mean absolute error was 1.57 eV (47% of the mean size) in rev-vdW-DF2, 1.59 (47%) in r²SCAN+rVV10, 1.94 (57%) in optB88-vdW and 1.76 (52%) in RPBE. Every one was too far uphill in every method, so the methods' spread doesn't show this error. VASP repeated three of them in all but RPBE, and was a further 0.05 to 0.36 eV uphill (2% to 13% of the error). In rev-vdW-DF2, 93 differences between them of over 0.3 eV (5.1 on average) were 15% off, and 95% had the right sign. So rev-vdW-DF2 missed our pass mark (0.5 eV and 15%). For 3 that burn two precursors' ligands, the mean absolute error was 5.53 eV (8.9% of the mean size) in rev-vdW-DF2, 4.46 (7.1%) in r²SCAN+rVV10, 5.67 (9.1%) in optB88-vdW and 4.88 (7.8%) in RPBE. So rev-vdW-DF2 missed our pass mark (the same).", "Against 15 barriers of small molecules on Ru, Rh, Ir and NiAl, derived from measurements (three are those of functionals that match molecular beams, one of them RPBE), the mean absolute error was 0.41 eV (46% of the mean size) in rev-vdW-DF2, 0.50 (55%) in r²SCAN+rVV10, 0.35 (39%) in optB88-vdW and 0.16 (18%) in RPBE. On average rev-vdW-DF2 put the 7 from the gas 0.56 eV (77%) too low, the 5 splittings on the surface 0.29 eV (31%) too low and the 3 recombinations 0.28 eV (22%) too high. In rev-vdW-DF2, 29 differences between them of over 0.2 eV (0.87 on average) were 58% off, and 86% had the right sign. So rev-vdW-DF2 missed our pass mark (0.2 eV and 25%, with differences under 50% off and 85% right in sign). RPBE met it. Trends between faces are barely tested. No measured case had a halogen, a precursor or a large ligand, or was on Mo or a silicide.", "Against 9 binding energies of H, O and small molecules on Ru, Rh and Ir, derived from measurements, the mean absolute error was 0.33 eV (29% of the mean size) in rev-vdW-DF2, 0.49 (43%) in r²SCAN+rVV10, 0.33 (29%) in optB88-vdW and 0.29 (25%) in RPBE. In rev-vdW-DF2, all of them were too strong. RPBE's error is mostly that of NH₃ and two alkanes, which it binds too weakly or not at all. In rev-vdW-DF2, 7 differences between them of over 0.2 eV (0.61 on average) were 25% off, and 100% had the right sign. So rev-vdW-DF2 missed our pass mark (0.2 eV and 25%, with differences under 50% off and 85% right in sign). Trends between faces are barely tested. No measured case had a halogen, a precursor or a large ligand, or was on Mo or a compound."], "this_network": {"fragments": 29, "steps": {"with a saddle": 25, "with no saddle on their lowest proposed path": 4, "with an estimated top": 2, "dropped, since a fragment of theirs falls apart by itself": 8}, "layers": 5}, "how_steps_are_given": "Each functional's list is the reaction energy and the barrier (electronic, in eV), and log10 of the rate constant per second at 200, 300 and 400 °C. All are for the bare face, and count from reactants that lie apart, so crowding changes them. A rate is the constant times each reactant's coverage, and a landing's is for one site at its dose's pressure. The bonds and the prefactor are rev-vdW-DF2's, and the prefactor goes with the electronic barrier at 300 °C. The lists of fastest steps rank only scissions, chosen transfers and desorption, and not additions or most other reverse steps, which may be faster.", "cycle": {"simulation": "rev-vdW-DF2's at 125 °C", "outcome": "self-limited growth", "its last cycle's balance for each Ir atom, to two figures, without traces but with side reactions, which an endless supply of gas can make huge": "4.1 IrF6(g) + 2.4 Si2H6(g) → Ir(s) + 3.1 IrF4(g) + 1.7 SiF4(g) + 0.4 SiHF3(g) + 1.8 SiF2(g) + 4.9 H2(g) + 0.81 SiH4(g) + 0.69 HF(g)", "doubt": "For its gases to leave at 125 °C, the model's crowding has to weaken their binding: IrF4's by at least 1.8 eV, SiF2's by at least 1.9 eV and SiH4's by at least 2.1 eV. On a real face they may stay, or react in another way.", "route": "One closed route along that cycle's net flows, for one unit of Ir. Others run beside it, so its net reaction needn't be the balance.", "net": {"reaction": "IrF6(g) + 3/4 Si2H6(g) → Ir(s) + 3/2 SiF4(g) + 9/4 H2(g)", "electronic energy, and free energy at 200, 300 and 400 °C with each gas at 1 bar, in eV": {"rev-vdW-DF2": [-13.8, -14.84, -15.04, -15.24], "r²SCAN+rVV10": [-14.3, -15.34, -15.54, -15.74], "optB88-vdW": [-13.73, -14.77, -14.97, -15.17], "RPBE": [-13.0, -14.04, -14.24, -14.45]}, "agreement": "The functionals agree on the sign at 300 °C, where they differ by up to 1.30 eV, or 9% of its mean size.", "by_other_methods": {"about": "Enthalpy at 298 K, partly from measurement. The gases and the solid's free atoms are in each method, in Gaussians, with rev-vdW-DF2's vibrations. The atoms condense by their elements' measured enthalpies of sublimation (CRC Handbook, 2000), and a compound forms from its elements in rev-vdW-DF2. It has no spin–orbit coupling, whose lowering of a heavy atom would put deposition further downhill. No rate or simulation uses it. Against the tabulated enthalpies of 12 reductions of gaseous halides and oxides by H₂, the mean absolute error was 0.46 eV (20% of the mean size) in ωB97M-V, 0.55 (23%) in ωB97M(2) and 0.35 (15%) in CCSD(T). So ωB97M-V missed our pass mark (0.5 eV and 15%). On the 26 reactions by which the slabs' methods were checked, the mean absolute error was 0.72 eV (21% of the mean size) in ωB97M-V, 0.85 (25%) in ωB97M(2) and 0.32 (9.4%) in CCSD(T). On the 3 that burn ligands, the mean absolute error was 1.68 eV (2.7% of the mean size) in ωB97M-V, 1.68 (2.7%) in ωB97M(2) and 0.32 (2.1%) in CCSD(T) (on the 1 that gave a value). No scored case had Rh or Ir.", "enthalpy_at_25_°C_eV": {"CCSD(T)": -16.25, "ωB97M-V": -15.69, "ωB97M(2)": -15.21}}}, "doses": [{"dose": "IrF6", "sum": "IrF6(g) + 3/2 Si* → Ir(s) + 3/2 SiF4(g)", "steps": [{"step": "IrF6(g) → IrF6*", "rev-vdW-DF2": [-2.92, 0.0, 3.7, 3.6, 3.6], "r²SCAN+rVV10": [-3.47, 0.0, 3.7, 3.6, 3.6], "optB88-vdW": [-3.07, 0.0, 3.7, 3.6, 3.6], "RPBE": [-1.76, 0.0, 3.7, 3.6, 3.6]}, {"step": "IrF6* → IrF5* + F*", "rev-vdW-DF2": [-1.56, 0.0, 12.4, 12.4, 12.4], "r²SCAN+rVV10": [-1.84, 0.0, 12.8, 12.7, 12.7], "optB88-vdW": [-1.53, 0.0, 12.5, 12.4, 12.4], "RPBE": [-1.09, 0.03, 12.0, 12.1, 12.1], "bonds_at_the_saddle": "Ir–F 2.19 Å", "log10_prefactor": 12.4}, {"step": "IrF5* → IrF4* + F*", "rev-vdW-DF2": [-0.74, 0.13, 11.6, 11.8, 12.0], "r²SCAN+rVV10": [-0.54, 0.23, 10.6, 11.0, 11.3], "optB88-vdW": [-0.77, 0.13, 11.7, 11.9, 12.1], "RPBE": [-1.2, 0.16, 11.3, 11.6, 11.8], "bonds_at_the_saddle": "Ir–F 2.46 Å", "log10_prefactor": 13.0}, {"step": "IrF4* → IrF3* + F*", "note": "Its lowest proposed path had no saddle. Any further barrier is the height of a pose on that path over the lowest one.", "rev-vdW-DF2": [-0.87, 0.0, 13.0, 13.1, 13.1], "r²SCAN+rVV10": [-1.01, 0.0, 13.0, 13.1, 13.1], "optB88-vdW": [-0.76, 0.0, 13.0, 13.1, 13.1], "RPBE": [-0.46, 0.07, 11.7, 11.8, 11.9], "log10_prefactor": 13.1}, {"step": "IrF3* → IrF2* + F*", "note": "Its lowest proposed path had no saddle. Any further barrier is the height of a pose on that path over the lowest one.", "rev-vdW-DF2": [-1.14, 0.0, 13.0, 13.1, 13.1], "r²SCAN+rVV10": [-1.22, 0.0, 13.0, 13.1, 13.1], "optB88-vdW": [-1.09, 0.0, 13.0, 13.1, 13.1], "RPBE": [-1.24, 0.0, 13.0, 13.1, 13.1], "log10_prefactor": 13.1}, {"step": "IrF2* → IrF* + F*", "note": "Its lowest proposed path had no saddle. Any further barrier is the height of a pose on that path over the lowest one.", "rev-vdW-DF2": [-0.81, 0.06, 12.8, 13.0, 13.1], "r²SCAN+rVV10": [-0.77, 0.19, 11.4, 11.8, 12.1], "optB88-vdW": [-0.79, 0.05, 12.9, 13.1, 13.1], "RPBE": [-0.89, 0.0, 13.0, 13.1, 13.1], "log10_prefactor": 13.5}, {"step": "IrF* → Ir* + F*", "rev-vdW-DF2": [0.41, 0.82, 3.8, 5.3, 6.3], "r²SCAN+rVV10": [0.34, 0.81, 3.9, 5.4, 6.4], "optB88-vdW": [0.38, 0.8, 4.0, 5.5, 6.5], "RPBE": [0.52, 0.88, 3.1, 4.8, 5.9], "bonds_at_the_saddle": "Ir–F 2.77 Å", "log10_prefactor": 12.5}, {"step": "Si* + F* → SiF*", "times": "3/2", "rev-vdW-DF2": [-1.22, 0.7, 5.4, 6.7, 7.6], "r²SCAN+rVV10": [-1.29, 0.88, 3.5, 5.2, 6.3], "optB88-vdW": [-1.22, 0.69, 5.6, 6.8, 7.7], "RPBE": [-1.28, 0.67, 5.7, 7.0, 7.8], "bonds_at_the_saddle": "F–Si 2.41 Å", "log10_prefactor": 12.9}, {"step": "SiF* + F* → SiF2*", "times": "3/2", "rev-vdW-DF2": [-0.07, 0.75, 4.8, 6.1, 7.1], "r²SCAN+rVV10": [0.15, 0.86, 3.6, 5.2, 6.3], "optB88-vdW": [-0.21, 0.73, 4.9, 6.3, 7.2], "RPBE": [-0.2, 0.73, 4.9, 6.3, 7.2], "bonds_at_the_saddle": "F–Si 2.29 Å", "log10_prefactor": 12.7}, {"step": "SiF2* + F* → SiF3*", "times": "3/2", "rev-vdW-DF2": [-0.42, 0.58, 6.1, 7.2, 7.9], "r²SCAN+rVV10": [-0.38, 0.59, 6.0, 7.1, 7.9], "optB88-vdW": [-0.47, 0.59, 6.0, 7.1, 7.8], "RPBE": [-0.51, 0.75, 4.3, 5.7, 6.6], "bonds_at_the_saddle": "F–Si 2.42 Å", "log10_prefactor": 12.3}, {"step": "SiF3* + F* → SiF4*", "times": "3/2", "rev-vdW-DF2": [0.21, 0.93, 2.4, 4.1, 5.3], "r²SCAN+rVV10": [0.37, 1.02, 1.4, 3.3, 4.6], "optB88-vdW": [0.14, 0.9, 2.7, 4.4, 5.6], "RPBE": [-0.01, 0.95, 2.2, 3.9, 5.2], "bonds_at_the_saddle": "Si–F 1.73 Å", "log10_prefactor": 12.3}, {"step": "SiF4* → SiF4(g)", "times": "3/2", "rev-vdW-DF2": [0.24, 0.24, 12.7, 13.0, 13.1], "r²SCAN+rVV10": [0.38, 0.38, 11.3, 11.8, 12.1], "optB88-vdW": [0.33, 0.33, 11.8, 12.2, 12.4], "RPBE": [-0.14, 0.0, 13.0, 13.1, 13.1], "log10_prefactor": 15.1}, {"step": "Ir* → Ir(s)", "reaction_energy_eV": {"rev-vdW-DF2": -0.52, "r²SCAN+rVV10": -0.51, "optB88-vdW": -0.49, "RPBE": -0.47}}]}, {"dose": "Si2H6", "sum": "3/4 Si2H6(g) → 9/4 H2(g) + 3/2 Si*", "steps": [{"step": "Si2H6(g) → SiH2* + SiH* + 3 H*", "times": "3/4", "note": "No minimum was found for Si2H6*, whose pieces stand for it.", "rev-vdW-DF2": [-7.18, 0.0, 5.0, 5.0, 4.9], "r²SCAN+rVV10": [-8.2, 0.0, 5.0, 5.0, 4.9], "optB88-vdW": [-6.75, 0.0, 5.0, 5.0, 4.9], "RPBE": [-5.92, 0.0, 5.0, 5.0, 4.9]}, {"step": "SiH2* → SiH* + H*", "times": "3/4", "rev-vdW-DF2": [-1.74, 0.06, 12.1, 12.2, 12.3], "r²SCAN+rVV10": [-2.03, 0.05, 12.3, 12.3, 12.4], "optB88-vdW": [-1.54, 0.11, 11.6, 11.8, 11.9], "RPBE": [-1.61, 0.14, 11.4, 11.6, 11.7], "bonds_at_the_saddle": "Si–H 1.55 Å", "log10_prefactor": 12.8}, {"step": "SiH* → Si* + H*", "times": "3/2", "rev-vdW-DF2": [-0.36, 0.26, 10.7, 11.1, 11.4], "r²SCAN+rVV10": [-0.36, 0.29, 10.4, 10.8, 11.2], "optB88-vdW": [-0.31, 0.29, 10.4, 10.9, 11.2], "RPBE": [-0.31, 0.3, 10.3, 10.8, 11.1], "bonds_at_the_saddle": "Si–H 1.59 Å", "log10_prefactor": 13.4}, {"step": "2 H* → H2*, with no saddle by assumption", "times": "9/4", "note": "Many starts of H2* fell apart as they relaxed on the learned potential PET-MAD, so the simulation lets it split and rejoin with no saddle, beside any path that has one. DFT didn't test that.", "reaction_energy_eV": {"rev-vdW-DF2": 1.48, "r²SCAN+rVV10": 1.76, "optB88-vdW": 1.35, "RPBE": 1.31}}, {"step": "H2* → H2(g)", "times": "9/4", "rev-vdW-DF2": [0.06, 0.06, 11.6, 11.6, 11.5], "r²SCAN+rVV10": [0.07, 0.07, 11.5, 11.5, 11.4], "optB88-vdW": [0.07, 0.07, 11.4, 11.4, 11.4], "RPBE": [-0.02, 0.0, 12.4, 12.2, 12.1], "log10_prefactor": 12.1}]}]}, "competing_reactions": {"fastest_steps_of_each_reactant_and_ligand": {"IrF6*": [{"step": "IrF6* → IrF5* + F*", "values": "as above"}, {"step": "IrF6* + Si* → IrF5* + SiF*", "rev-vdW-DF2": [-2.77, 0.32, 9.7, 10.2, 10.6], "r²SCAN+rVV10": [-3.13, 0.3, 9.9, 10.4, 10.8], "optB88-vdW": [-2.75, 0.3, 9.9, 10.4, 10.8], "RPBE": [-2.37, 0.5, 7.7, 8.6, 9.3], "bonds_at_the_saddle": "Ir–F 2.37 Å, F–Si 2.42 Å", "log10_prefactor": 13.0}, {"step": "IrF6* + H* → IrF5* + HF*", "note": "Its top isn't a converged saddle, but is held where a learned potential's was.", "rev-vdW-DF2": [-0.71, 4.1, 5.9, 7.3], "r²SCAN+rVV10": [-0.79, 1.19, 2.8, 4.8, 6.3], "optB88-vdW": [-0.68, 1.09, 3.8, 5.7, 7.1], "RPBE": [-0.37, 1.34, 1.1, 3.5, 5.1], "log10_prefactor": 15.3}, {"step": "IrF6* → IrF6(g)", "rev-vdW-DF2": [2.92, 2.92, -14.2, -8.9, -5.2], "r²SCAN+rVV10": [3.47, 3.47, -20.0, -13.7, -9.3], "optB88-vdW": [3.07, 3.07, -15.7, -10.2, -6.3], "RPBE": [1.76, 1.76, -1.8, 1.3, 3.5], "log10_prefactor": 16.8}]}, "the_precursor_alone": {"about": "One dose and purge of the precursor on the clean face at 400 °C, in rev-vdW-DF2's simulation.", "gases_given_off_less_taken_up_per_nm2": {"IrF4(g)": 55000, "IrF6(g)": -37000, "IrF5(g)": 0.52}, "left_on_each_nm2": {"F*": 6.5, "IrF*": 1.5, "IrF2*": 0.18}, "doubt": "For its gases to leave at 400 °C, the model's crowding has to weaken their binding: IrF5's by at least 1.7 eV. On a real face they may stay, or react in another way.", "one_of_its_routes": "1/2 Ir(s) + IrF6(g) → 3/2 IrF4(g)", "steps": [{"step": "IrF6(g) → IrF6*", "values": "as above"}, {"step": "IrF6* → IrF5* + F*", "values": "as above"}, {"step": "IrF5* → IrF4* + F*", "values": "as above"}, {"step": "IrF4* → IrF4(g)", "times": "3/2", "rev-vdW-DF2": [3.29, 3.29, -17.4, -11.4, -7.3], "r²SCAN+rVV10": [3.53, 3.53, -19.9, -13.5, -9.0], "optB88-vdW": [3.38, 3.38, -18.3, -12.2, -7.9], "RPBE": [2.24, 2.24, -6.2, -2.2, 0.6], "log10_prefactor": 17.6}, {"step": "Ir(s) → Ir*", "times": "1/2", "reaction_energy_eV": {"rev-vdW-DF2": 0.52, "r²SCAN+rVV10": 0.51, "optB88-vdW": 0.49, "RPBE": 0.47}}, {"step": "Ir* + F* → IrF*", "times": "1/2", "rev-vdW-DF2": [-0.41, 0.42, 8.4, 9.2, 9.7], "r²SCAN+rVV10": [-0.34, 0.47, 7.8, 8.7, 9.3], "optB88-vdW": [-0.38, 0.41, 8.4, 9.2, 9.7], "RPBE": [-0.52, 0.36, 8.9, 9.6, 10.1], "bonds_at_the_saddle": "Ir–F 2.77 Å", "log10_prefactor": 12.8}, {"step": "IrF* + F* → IrF2*", "times": "1/2", "note": "Its lowest proposed path had no saddle. Any further barrier is the height of a pose on that path over the lowest one.", "rev-vdW-DF2": [0.81, 0.87, 3.9, 5.6, 6.8], "r²SCAN+rVV10": [0.77, 0.97, 2.9, 4.8, 6.1], "optB88-vdW": [0.79, 0.84, 4.2, 5.8, 6.9], "RPBE": [0.89, 0.89, 3.3, 5.0, 6.3], "log10_prefactor": 13.3}, {"step": "IrF2* + F* → IrF3*", "times": "1/2", "note": "Its lowest proposed path had no saddle. Any further barrier is the height of a pose on that path over the lowest one.", "rev-vdW-DF2": [1.14, 1.14, 0.5, 2.7, 4.3], "r²SCAN+rVV10": [1.22, 1.22, -0.4, 2.0, 3.6], "optB88-vdW": [1.09, 1.09, 1.1, 3.2, 4.7], "RPBE": [1.24, 1.24, -0.6, 1.8, 3.5], "log10_prefactor": 12.7}, {"step": "IrF3* + F* → IrF4*", "times": "1/2", "note": "Its lowest proposed path had no saddle. Any further barrier is the height of a pose on that path over the lowest one.", "rev-vdW-DF2": [0.87, 0.87, 3.6, 5.3, 6.5], "r²SCAN+rVV10": [1.01, 1.01, 2.0, 4.0, 5.4], "optB88-vdW": [0.76, 0.76, 4.7, 6.2, 7.3], "RPBE": [0.46, 0.53, 6.6, 7.6, 8.3], "log10_prefactor": 12.9}]}, "by_thermodynamics": {"about": "Each reactant's most favourable overall reaction by itself or with the film, whatever its rate, among the calculated solids and this network's gases, by rev-vdW-DF2's free energy at 300 °C.", "IrF6": "none", "Si2H6": {"reaction": "6 Ir(s) + Si2H6(g) → 2 Ir3Si(s) + 3 H2(g)", "electronic energy, and free energy at 200, 300 and 400 °C with each gas at 1 bar, in eV": {"rev-vdW-DF2": [-3.38, -4.38, -4.56, -4.74], "r²SCAN+rVV10": [-3.64, -4.63, -4.82, -5.0], "optB88-vdW": [-3.03, -4.03, -4.21, -4.39], "RPBE": [-3.05, -4.04, -4.22, -4.41]}, "agreement": "The functionals agree on the sign at 300 °C, where they differ by up to 0.61 eV, or 14% of its mean size."}}, "decomposition_in_the_gas": {"method": "Single points in Gaussian bases in our DFT code, on PBE0-D3(BJ) structures, for the single steps that a search with the learned potential OrbMol-v2 found likeliest. Saddles have transition-state theory's rates, and bonds that break without one a ceiling, from rejoining at every collision. The rates are for 10 Pa of the vapour in 100 Pa of N2, and are forward ones alone, so less is lost where the products rejoin. Surfaces, chains and routes of several steps aren't counted, and can be far faster. Against 5 measured rates of silanes' and aluminium alkyls' eliminations at high pressure, the rates were off by a mean factor of 18.1 in ωB97M-V, 19.8 in PBE0-D3(BJ) and 86.0 in r²SCAN-D4. As free-energy barriers, in ωB97M-V, 8 differences between them of over 0.2 eV (0.68 on average) were 29% off, and 100% had the right sign. So ωB97M-V missed our pass mark (tenfold, with differences under 50% off and 85% right in sign). No transition metal's rate was checked, nor the slowing at low pressure. These rates aren't in the simulation.", "IrF6": {"fastest_at_400_°C": "IrF6 → IrF5 + F", "log10 of a ceiling on the calculated channels' forward rate per second at 200, 300 and 400 °C": {"ωB97M-V": [-12.5, -7.4, -4.0], "PBE0-D3(BJ)": [-14.9, -9.2, -5.4], "r²SCAN-D4": [-21.1, -14.2, -9.4], "ωB97M(2)": [-13.8, -8.3, -4.7], "CCSD(T)": [-13.4, -8.0, -4.5]}}, "Si2H6": {"fastest_at_400_°C": "Si2H6 → SiH4 + SiH2", "doubts": ["Some of these results are doubtful; see the notes after them."], "log10 of the calculated channels' forward rate per second at 200, 300 and 400 °C": {"ωB97M-V": [-7.6, -3.8, -1.2], "PBE0-D3(BJ)": [-9.8, -5.4, -2.5], "r²SCAN-D4": [-9.9, -5.5, -2.6], "ωB97M(2)": [-8.0, -4.1, -1.5], "CCSD(T)": [-8.0, -4.1, -1.5]}, "notes_on_the_results": {"doubts": ["This molecule is one of the check's. At 327 °C and high pressure, ωB97M-V's rate for single molecules is 25 times too fast."]}}}}, "simulated_growth": {"about": "Simulated every 25 °C. Growth is the metal's atoms a nm² in the last cycle, and counts from 0.15. It's unlimited, as in chemical vapour deposition, if it's over 30 or if a dose of the precursor by itself still deposits over a quarter as much after 200 to 1,900 s of it, on the shared steps, which lack any traps or routes that this cycle's add. That deposit may then still be changing, by tenfold or more. What one reactant deposits otherwise is named at about that share, and etching is a net loss of the metal. Such rates assume an endless supply of gas. Self-limited growth needn't be saturated, since the cycle may clear the residues that stop a reactant by itself. A window is where growth is self-limited, the metal's share of the deposit is within 9 at.% of the film's, the precursor doesn't go on depositing with its residues, and no foreign solid is named. One is named only if it's favoured at the end of every dose (in unlimited growth, of the precursor's), among the elements and the incomplete set of compounds, nearly all binary, that were calculated. The face also has to hold over one atom a nm² of each of its foreign elements, even if only in whole ligands, so a solid may be favoured within a window too. Of several, the one that gains most for each of its atoms is named, though another may be more stable. All four functionals put every checked deposition from a halide, a carbonyl or RuO4 too far uphill, by about half of its enthalpy's mean size, so a lack of growth, or etching, may be false even where they agree.", "doubt": "In the model all sites are alike, and each fragment and top has the best place that was found, so on this face every site can act as the step's edge, and the terraces have no paths of their own. IrF4 leaves as fast as its vapour pressure in the model allows at 50 to 75 °C in r²SCAN+rVV10; 50 °C in optB88-vdW. That rate is an upper bound, and the pressure can be several powers of ten off, so any etching, onset or end of growth there is unsure. Whether rev-vdW-DF2 has a window rests on which adsorbates are assumed to crowd each other.", "rev-vdW-DF2": {"outcomes": {"50 to 175 °C": "self-limited growth", "200 to 650 °C": "etching"}, "°C": [100, 150, 200, 250, 300, 350, 400], "Ir in a cycle": [3.8, 5.1, -38, -500, -2400, -7700, -18000], "Ir from the precursor alone": [0, 0, -47, -510, -2400, -7700, -18000]}, "r²SCAN+rVV10": {"outcomes": {"50 to 375 °C": "self-limited growth", "400 to 650 °C": "etching"}, "°C": [100, 150, 200, 250, 300, 350, 400], "Ir in a cycle": [3.9, 1.7, 3.8, 7.6, 9.4, 8.7, -36000], "Ir from the precursor alone": [0, 0, 0, 0, 0, -2.2, -36000]}, "optB88-vdW": {"outcomes": {"50 to 200 °C": "self-limited growth", "225 to 650 °C": "etching"}, "°C": [100, 150, 200, 250, 300, 350, 400], "Ir in a cycle": [3.4, 3.1, 1.8, -1200, -9300, -25000, -40000], "Ir from the precursor alone": [0, 0, -4.5, -1200, -9300, -25000, -40000]}, "RPBE": {"outcomes": {"50 to 650 °C": "etching"}, "°C": [100, 150, 200, 250, 300, 350, 400], "Ir in a cycle": [-440, -9000, -5300, -4600, -4500, -4500, -4400], "Ir from the precursor alone": [-450, -9000, -5400, -4700, -4500, -4500, -4400]}, "rev-vdW-DF2, if every adsorbate crowds every other": {"50 to 300 °C": "no growth of Ir, with solid IrSi favoured", "325 to 375 °C": "no growth of Ir, with solid Ir3Si4 favoured", "400 to 550 °C": "no growth of Ir, with solid Ir3Si5 favoured", "575 to 650 °C": "no growth of Ir, with solid IrSi favoured"}, "rev-vdW-DF2, if a metal atom can join or leave the film with one halogen, as at a kink": {"50 to 125 °C": "self-limited growth", "150 to 650 °C": "etching"}}, "one_simulated_cycle": {"about": "Cycle 3 of rev-vdW-DF2's simulation at 125 °C, on each nm². Only the largest amounts are given.", "doses": [{"dose": "IrF6", "gases_given_off_less_taken_up": {"IrF6(g)": -22, "IrF4(g)": 17, "SiF2(g)": 8.4, "SiF4(g)": 6.1, "HF(g)": 3.6, "SiHF3(g)": 1.9}, "left_after_its_purge": {"F*": 17}}, {"dose": "Si2H6", "gases_given_off_less_taken_up": {"H2(g)": 27, "Si2H6(g)": -13, "SiH4(g)": 4.4, "SiF4(g)": 3.1, "SiF2(g)": 1.5, "SiHF3(g)": 0.24, "HF(g)": 0.19}, "left_after_its_purge": {"Si*": 16, "H*": 5.5, "SiF*": 0.24}}]}, "simulated_window_up_to_400_°C": {"rev-vdW-DF2": "50 to 175 °C", "r²SCAN+rVV10": "50 to 375 °C", "optB88-vdW": "50 to 200 °C", "RPBE": "none", "agreement": "The functionals disagree on whether there is one.", "rev-vdW-DF2, if every adsorbate crowds every other": "none", "rev-vdW-DF2, if a metal atom can join or leave the film with one halogen, as at a kink": "50 to 125 °C", "caveat": "Within rev-vdW-DF2's window, a long dose of the precursor by itself favours solid IrF3. It might go on decomposing on that solid, which the model can't show, so a real window may end far lower.", "solids_within_a_cycle": "At 125 °C rev-vdW-DF2 favours solid Ir3Si4 after Si2H6, by 1.07 eV an atom. The model keeps such atoms on top, for another dose to remove, so a real film may be less pure, or that solid."}}